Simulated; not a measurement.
{"formula": "Cs2AgBiBr6", "space_group": "Fm-3m", "property": "the electronic and static permittivities, Born charges and optical vibrations at Γ", "method": {"name": "the dielectric response, starting from the crystal as relaxed in revPBE", "program": "our DFT code", "run_in": "revPBE", "as_run": ["Our DFT code calculated the response to a field and the vibrations at Γ by perturbation theory in revPBE, for the relaxed crystal."], "by_quantity": ["birefringence: revPBE, of the electrons alone, at long wavelengths; in size", "refractive index: revPBE, of the electrons alone, at long wavelengths"], "in_general": "Perturbation theory gives the electronic permittivity and, except in most magnets, the Born charges. Where it can't take the ground state's functional, another stands in. Harmonic vibrations give the ions' part. Against measurements, r²SCAN's electronic permittivity was typically 5% off (HSE06's 2%), at worst 31% high or 66% low, and the top frequency 3%. Across 120 crystals, r²SCAN's static permittivity was typically 4% off below 20, and 21% above. Our DFT code gives the electrons' response and force constants. A repeat uses VASP. Our own scripts take slopes where runs give only forces or Berry phases, impose symmetry and sum rules, find the modes, and apply Gonze and Lee's formulas."}, "notes": ["Our DFT code calculated the response to a field and the vibrations at Γ by perturbation theory in revPBE, for the relaxed crystal."], "caution": "Some of these results are doubtful; see the notes after them.", "values": {"electronic_permittivity": 4.45, "static_permittivity": 26.4, "refractive_index": 2.109, "birefringence": 0, "lowest_optical_vibration_at_Γ_in_cm⁻¹": -12, "highest_vibration_at_Γ_without_the_longitudinal_shift_in_cm⁻¹": 149, "highest_vibration_at_Γ_with_the_longitudinal_shift_in_cm⁻¹": 150}, "structure": {"cell": {"a": 11.727}, "sites": [["Cs", "8c", 0.25, 0.25, 0.25], ["Ag", "4a", 0, 0, 0], ["Bi", "4b", 0.5, 0.5, 0.5], ["Br", "24e", 0.2515, 0, 0]], "relaxed_in": "revPBE", "starting_structure": "a calculated one from the Materials Project"}, "notes_on_the_results": {"notes": ["Electronic permittivity ε∞, with the ions held: 4.45. Well below the gap and above the vibrations, the mean gives a refractive index of 2.109.", "Born charges in e, as means over directions: Cs +1.34, Ag +2.05, Bi +4.63, Br −1.56 (principal values −3.20, −0.74 and −0.74).", "Static permittivity, with the ions free and the cell held: 26.4. Of the 22.0 that the ions add to the mean, 12.9 comes from the vibration at 37 cm⁻¹ (kinetic energy 69% Ag and 29% Br), 6.31 from that at 26 cm⁻¹ (75% Cs and 15% Br) and 2.52 from that at 113 cm⁻¹ (48% Bi and 47% Br). No mean frequency of the polar vibrations is given, since the lowest vibration came out imaginary.", "Optical vibrations at Γ, without the longitudinal shift, in cm⁻¹: 12i (×3), 26* (×3), 27 (×3), 37* (×3), 38 (×3), 63 (×3), 69* (×3), 104 (×2), 113* (×3), 149. Those marked * are infrared-active. The lowest one's kinetic energy is 100% Br, and the highest one's 100% Br. With the field that a long polar wave brings, the highest frequency in any direction is 150 cm⁻¹, and that vibration's kinetic energy is 61% Br and 37% Bi.", "The lowest frequency is too near zero to tell whether the crystal would distort, since for such a vibration a real one under 20 cm⁻¹ can't be told from an imaginary one."], "on_the_method": {"caveats": ["No mean frequency of the polar vibrations is given, since the lowest vibration came out imaginary.", "The lowest frequency is too near zero to tell whether the crystal would distort, since for such a vibration a real one under 20 cm⁻¹ can't be told from an imaginary one."]}}, "run_times": {"this_calculation": ["Our DFT code, revPBE DFPT Γ-point phonons, permittivity and Born charges with their ground state (10 atoms, 4×4×4 k-mesh, 4×4×4 k-mesh for the field's response in a reduced basis): 56 s on 16 vCPUs (AMD EPYC)."]}}